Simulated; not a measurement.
{"fragment": "Mo(CH2CHCH)", "formula": "MoC3H4", "face": "Mo(110)", "about": "Part of a network of reactions for the thermal atomic layer deposition of Mo on itself. The slab was cut from the crystal at rev-vdW-DF2's lattice (a = 3.149 Å), and is 6.7 Å thick, with its lowest 50% of atoms held. In rev-vdW-DF2's tests of this slab with Cl, CO and an adatom, a finer k-mesh than the energies' moved an energy of adsorption by up to 0.03 eV (1.5%), a wider cell (where the site was the same) by 0.02 eV (0.8%), and more held layers by 0.02 eV (0.9%), where the percentages are of those energies' mean size. ", "method": "Plane-wave PAW DFT. rev-vdW-DF2 made the structures and vibrations, from starts that learned potentials proposed, and r²SCAN+rVV10, optB88-vdW and RPBE are single points on those structures. optB88-vdW is close kin to rev-vdW-DF2, so their agreement shows little, and RPBE has no dispersion, so it binds large fragments too weakly. A star marks what is adsorbed. Each fragment is alone in its cell on a clean face, where a film that grows is crowded and rough. Energies are electronic, with no zero-point energy unless they say so. The slab is Mo64, with its lowest 32 atoms held, in a cell of 1.12 nm² by 25 Å, with a dipole correction. Its k-mesh is 2×2 shifted for structures and 3×3 for energies, which are extrapolated from a Gaussian smearing of 0.2 eV. Each energy had a search for lower electronic states. rev-vdW-DF2's also tested for a magnet, and the other methods have spin only where it found one. Free molecules and solids were relaxed in rev-vdW-DF2 too, in cells and meshes of their own, and each method has one cutoff for them and the slab. Atoms count as bonded within 1.22 times the sum of their covalent radii plus 0.1 Å, and hollows of different stacking aren't told apart. Wavenumbers are with the slab held still, so by the reduced mass the stretch of a bond to one of its atoms is too low, by up to about half where that atom is much the lighter.", "search": "The learned potential PET-MAD relaxed 112 starts, which were made by docking it at random sites. It then tried 64 changes to the lowest. Another learned potential relaxed 144 more starts. DFT relaxed 5 of the proposed structures.", "known_errors": ["Against 9 binding energies of H, O and small molecules on Ru, Rh and Ir, derived from measurements, the mean absolute error was 0.33 eV (29% of the mean size) in rev-vdW-DF2, 0.49 (43%) in r²SCAN+rVV10, 0.33 (29%) in optB88-vdW and 0.29 (25%) in RPBE. In rev-vdW-DF2, all of them were too strong. RPBE's error is mostly that of NH₃ and two alkanes, which it binds too weakly or not at all. In rev-vdW-DF2, 7 differences between them of over 0.2 eV (0.61 on average) were 25% off, and 100% had the right sign. So rev-vdW-DF2 missed our pass mark (0.2 eV and 25%, with differences under 50% off and 85% right in sign). Trends between faces are barely tested. No measured case had a halogen, a precursor or a large ligand, or was on Mo or a compound.", "In all 26 whole reactions that were checked against tabulated enthalpies (of metal halides, carbonyls and RuO₄), all four methods put the way from the gaseous precursor to the film too far uphill, by a mean 1.6 to 1.9 eV a molecule (47% to 57% of the mean size). Their spread doesn't show this error, and how it's shared among the steps is unknown.", "A random 75 early fragments were searched again, about three times as hard and from another seed. In rev-vdW-DF2 that found a state over 0.1 eV lower (3% of a mean formation energy) in 6 of them, by at most 0.8 eV. The larger ones among them had had about 50 to 65 starts on PET-MAD, where later ones have 112."], "first_starts_that_became_something_else_on_PET-MAD": {"Mo* + CH2CHCH*": 10, "Mo* + CHCHCH* + H*": 1, "Mo(CHCHCH)* + H*": 1}, "formation_energy_eV": {"reaction": "Mo(solid) + 3 CH4(g) → Mo(CH2CHCH)* + 4 H2(g)", "rev-vdW-DF2": 2.82, "r²SCAN+rVV10": 3.06, "optB88-vdW": 2.85, "RPBE": 3.95, "range": "1.13 eV, 36% of their mean size (0.24 eV without RPBE)", "signs": "agree"}, "in_rev-vdW-DF2": {"bonded": "Mo to 4 Mo; C to 3 Mo; H to 1 Mo (×2); C to 1 Mo; C to 2 Mo", "bonds_to_the_slab_Å": {"Mo1–Mo(s)": [2.4, 2.44, 2.6, 3.15], "C2–Mo(s)": [2.23, 2.36, 2.4], "H3–Mo(s)": [2.17], "C4–Mo(s)": [2.23], "C6–Mo(s)": [2.35, 2.38], "H8–Mo(s)": [2.12]}, "own_bonds_Å": {"Mo1–C2": 2.4, "C2–H3": 1.14, "C2–C4": 1.45, "C4–H5": 1.09, "C4–C6": 1.45, "C6–H7": 1.1, "C6–H8": 1.14}, "bader_charge_e": -1.0, "bader_charges_e": {"Mo1": 0.11, "C2": -0.67, "H3": -0.02, "C4": -0.15, "H5": 0.04, "C6": -0.35, "H7": 0.03, "H8": -0.0}, "work_function_eV": {"clean": 4.84, "with_it": 4.18}, "d_band_centre_of_the_bonded_atoms_when_clean_eV": -0.21, "largest_move_of_a_slab_atom_Å": 0.16, "wavenumbers_cm-1": "85 119 168 198 228 300 353 379 424 523 677 706 774 953 1004 1050 1160 1196 1314 1333 2478 2537 3005 3035", "poses_and_their_eV_above_it_on_the_structures_mesh": [["Mo to 4 Mo; C to 3 Mo; H to 1 Mo (×2); C to 1 Mo; C to 2 Mo", 0.0], ["Mo to 4 Mo; C to 2 Mo (×3); H to 1 Mo", 0.05], ["Mo to 4 Mo; C to 1 Mo; C to 2 Mo (×2); H to 1 Mo", 0.2], ["Mo to 4 Mo; C to 3 Mo (×2); H to 1 Mo", 0.33], ["Mo to 3 Mo; C to 2 Mo (×2); C to 3 Mo; H to 1 Mo", 0.36]], "structure_Å": "Mo1 0.00 0.00 1.83; C2 -2.38 -0.26 1.70; H3 -2.46 0.80 2.11; C4 -3.42 -1.06 2.31; H5 -4.09 -0.60 3.04; C6 -3.61 -2.47 2.00; H7 -4.42 -2.94 2.56; H8 -2.65 -3.08 2.06; Mo(s) 1.58 -1.11 0.09; Mo(s) 0.62 1.52 0.02; Mo(s) -1.15 -1.10 0.04; Mo(s) -2.15 1.50 0.08; Mo(s) -3.97 -1.07 0.15; Mo(s) -2.95 -3.62 0.03"}, "run_times": ["a search for a fragment's poses with the learned potential PET-MAD (72 atoms): 367 s on 16 vCPUs (AMD EPYC).", "relaxations with a learned potential, and not DFT (72 atoms): 29 s on one shared H100.", "rev-vdW-DF2 relaxation of a slab, 6 runs (64 to 72 atoms): 29 to 213 s each on 16 vCPUs (AMD EPYC).", "rev-vdW-DF2 single point on a slab, with a search for lower electronic states, 4 runs (64 to 72 atoms): 20 to 365 s each on 16 vCPUs (AMD EPYC).", "r²SCAN+rVV10 single point on a slab, with a search for lower electronic states, 2 runs (64 to 72 atoms): 166 to 204 s each on 16 vCPUs (AMD EPYC).", "optB88-vdW single point on a slab, with a search for lower electronic states, 2 runs (64 to 72 atoms): 41 to 73 s each on 16 vCPUs (AMD EPYC).", "RPBE single point on a slab, with a search for lower electronic states, 2 runs (64 to 72 atoms): 45 to 67 s each on 16 vCPUs (AMD EPYC).", "rev-vdW-DF2 force constants of an adsorbate by finite differences in the DFT code, 2 runs (72 atoms): 413 to 466 s each on 16 vCPUs (AMD EPYC)."]}